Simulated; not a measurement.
{"formula": "U2VSe6", "space_group": "C2/m", "property": "band gap", "method": {"name": "HSE06, without phonons or spin–orbit coupling", "program": "dft"}, "notes": ["HSE06 exaggerates a metal's splitting of the spins, and can make a half-metal of one that really has no such gap, or no moments.", "The calculation keeps the crystal's symmetry, so it could miss a gap that needs orbitals or charges to order, or atoms to pair.", "The remaining notes are on the crystal's structure and ground state.", "A partly filled 5f shell has several states in r²SCAN, and a calculation can end in one that is up to 0.1 eV per atom above the lowest, with another gap and another ranking of the magnetic orders.", "The ground state's moments on uranium are the spins alone, without the orbital moments that spin–orbit coupling brings. The real moments on uranium, and their order, may be quite different, or they may vanish.", "r²SCAN puts the filled 5f levels of uranium too high and the empty ones too low, which can close a gap, and then makes its magnetic order unreliable.", "Without a U, r²SCAN+rVV10 can turn an insulating sulfide or selenide with moments into a metal, as r²SCAN did GaV₄S₈ in our tests, though most such metals had no gap in HSE06 either.", "r²SCAN+rVV10 can give a metal moments that are too large, or that the real one lacks, and can choose the wrong order."], "caution": "Some of these results are doubtful; see the notes after them.", "values": {"band_gap_eV": 0.0, "gap_of_one_spin_eV": 2.35}, "structure": {"cell": {"a": 16.35, "b": 4.03, "c": 7.706, "beta": 100.46}, "sites": [["U", "4i", 0.3406, 0, 0.6837], ["V", "2a", 0, 0, 0], ["Se", "4i", 0.1588, 0, 0.0675], ["Se", "4i", 0.165, 0, 0.5736], ["Se", "4i", 0.4919, 0, 0.2174]], "relaxed_in": "r²SCAN+rVV10", "starting_structure": "a calculated one from the Alexandria database"}, "ground_state": {"method": "r²SCAN+rVV10", "program": "dft", "energy_above_hull_meV_per_atom": 91, "band_gap_eV": 0.0, "band_gap_with_spin_orbit_eV": 0.0, "magnetic_order": "ferromagnetic", "kind_of_order_is_decided_in_this_method": false}, "notes_on_the_results": {"notes": ["It is a half-metal in HSE06: the minority spin has a gap of 2.35 eV, with the Fermi level about 0.4 eV above the gap's lower edge.", "In r²SCAN+rVV10 it is a half-metal too.", "The remaining notes are on the crystal's structure and ground state.", "The magnetic order is undecided, since the lowest states are too close to rank with confidence.", "Spin–orbit coupling takes the ground state's density of states at the Fermi level from 0.18 to 0.27 per eV per atom."], "on_the_method": {"known_error": "In our tests HSE06 and r²SCAN disagreed on which magnets are half-metals, as on Co₂MnSi and Co₂FeSi, and we have no test of one spin's gap against measurement."}}, "run_times": {"this_property": ["HSE06 single point with band energies (9 atoms, 80 k-points, bands at 5 k-points, spin-polarised): 20 min on 16 vCPUs (AMD EPYC).", "HSE06 single point with band energies (9 atoms, 80 k-points, bands at 5 k-points, spin-polarised): 11 min on 32 vCPUs (Intel Xeon).", "PBEsol+U single point, 4 runs (9 atoms, 10 k-points, spin-polarised): 8 to 50 s each on 4 vCPUs (Intel Xeon), summing to 93 s.", "PBEsol+U search for the lowest filling of the orbitals (9 atoms, 10 k-points, spin-polarised, light settings): 97 s on 4 vCPUs (Intel Xeon).", "HSE06 single point with band energies, with its SCF unconverged, 5 runs (9 atoms, 80 k-points, bands at 5 k-points, spin-polarised): 63 s to 4.7 min each on 32 vCPUs, summing to 10 min.", "Together these used 16 vCPU-hours."]}}